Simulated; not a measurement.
{"conductor": "Mo (bcc)", "space_group": "Im-3m (229)", "shape": "a free-standing (100) film", "atoms_in_the_bare_cut's_repeat": "Mo32", "nominal_thickness_nm_at_r²SCAN's_lattice": 5.05, "series": ["The (100) films of Mo (bcc)"], "about": "The ballistic conductance counts the channels that are open along the current, with the atoms at rest. It's the most that this perfect periodic structure could pass, with ideal contacts, and isn't a resistivity: a real line conducts far less once it's longer than a mean free path, and roughness can scatter its surface's states most.", "method": "Plane-wave PAW DFT in VASP, in r²SCAN, PBEsol, RPBE and PBEsol+SOC, at 450 eV, with the datasets Mo_pv, about 15 Å of vacuum and no dipole correction. The structure is r²SCAN's, and in PBEsol and RPBE it's scaled evenly to that method's own bulk volume, without being relaxed again. PBEsol+SOC adds spin–orbit coupling to PBEsol's converged potential, without further self-consistency. The self-consistent run, which gives the work function, has a Gaussian smearing of 0.06 eV, and k-points that span 60 Å or more. In its fixed potential we took the bands and their slopes at 120 k-points in r²SCAN. Our own script then continued each level linearly across its cell of that mesh, found the chemical potential at 300 K, and averaged the number of open channels over the electrons' energies. The bulk's values are calculated likewise, along the same direction. The nominal thickness is that of a layer that holds the conductor's atoms at the bulk's mean volume for an atom. The excess energy is at 0 K, over as much of the bulk crystal as its atoms make. 1 fΩ m² is 10⁻¹⁵ Ω m², and one quantum is 77.5 µS.", "structure_found_by": "It's a flat cut through the crystal. It keeps r²SCAN's bulk lattice along its plane, in the shortest repeat. PBEsol relaxed all its atoms, both as cut and from a shaken start with no symmetry. The shaken one ended no lower, to within 9 meV, so r²SCAN then relaxed the other. Longer repeats and other packings weren't searched, so it needn't be the lowest form, and a real film might reconstruct or break up. r²SCAN's relaxation has 0.1 eV of smearing, and k-points that span 40 Å or more. With those it also tried a start with parallel moments and one with mixed signs. No moment of 0.1 μB stayed that lowers the cell by 3 meV, so the final runs start with no spin.", "tests": "Our sums gave free electrons' exact conductance within 1% in one, two and three dimensions, but they can miscount at a node or a small gap, usually upwards, unless the mesh there is very fine. Several metals' bulk conductances are within about 1% of those that a second code, our DFT code, gave by another method, and CoSi's and CuAl2's within 3%. A finer mesh moved most tested bulks' by at most about 1%. In seven films, of Cu, Ru, Mo, NiAl, MoP, CoSi and NbAs, a cutoff of 600 eV, 5 Å more vacuum, denser k-points or a finer mesh for the bands moved r²SCAN's conductance by at most 1.1%, its excess energy by 0.4% and its work function by 0.03 eV (0.7%). ", "lab_check": "The conductance hasn't been checked against measurements. The work functions missed our check, on 24 clean faces of ten elements, in films of 1.5 nm or more, against Derry, Kern and Worth's recommended values (as arXiv:1902.07811 quotes them). On average r²SCAN's were 0.28 eV (5.9%) off, PBEsol's 0.20 eV (4.2%) and RPBE's 0.41 eV (8.7%), mostly too low, where our mark was 5%. Their changes between faces were 38 to 43% off, against a mark of 35%, though about 89% had the right sign.", "results": {"r²SCAN": {"ballistic_conductance_along": {"[001]": {"in_quanta_of_2e2_over_h_per_nm_of_width": 55.0, "per_area_of_the_cross_section_per_fOhm_m2": 0.844, "the_bulk's_per_fOhm_m2": 1.23, "over_the_bulk's": 0.686, "quanta_with_the_chemical_potential_shifted_by_eV": {"-0.2": 51.8, "-0.1": 50.4, "+0.1": 53.4, "+0.2": 51.0}, "conductivity_over_the_bulk's_if_all_states_had_one_lifetime": 0.467}, "[011]": {"in_quanta_of_2e2_over_h_per_nm_of_width": 53.6, "per_area_of_the_cross_section_per_fOhm_m2": 0.822, "the_bulk's_per_fOhm_m2": 1.15, "over_the_bulk's": 0.715, "quanta_with_the_chemical_potential_shifted_by_eV": {"-0.2": 52.2, "-0.1": 49.9, "+0.1": 52.3, "+0.2": 50.1}, "conductivity_over_the_bulk's_if_all_states_had_one_lifetime": 0.467}}, "density_of_states_at_the_chemical_potential_per_eV_and_atom_of_the_conductor": 0.653, "the_bulk's_density_of_states": 0.543, "work_function_eV": 3.75, "excess_energy_eV_per_atom": 0.137, "excess_energy_per_nominal_surface_J_m2": 3.52}, "PBEsol": {"lengths_scaled_by": 0.992, "ballistic_conductance_along": {"[001]": {"in_quanta_of_2e2_over_h_per_nm_of_width": 58.2, "per_area_of_the_cross_section_per_fOhm_m2": 0.9, "the_bulk's_per_fOhm_m2": 1.31, "over_the_bulk's": 0.686, "quanta_with_the_chemical_potential_shifted_by_eV": {"-0.2": 55.5, "-0.1": 54.6, "+0.1": 57.2, "+0.2": 56.3}, "conductivity_over_the_bulk's_if_all_states_had_one_lifetime": 0.48}, "[011]": {"in_quanta_of_2e2_over_h_per_nm_of_width": 57.0, "per_area_of_the_cross_section_per_fOhm_m2": 0.883, "the_bulk's_per_fOhm_m2": 1.23, "over_the_bulk's": 0.715, "quanta_with_the_chemical_potential_shifted_by_eV": {"-0.2": 55.8, "-0.1": 54.2, "+0.1": 56.6, "+0.2": 56.1}, "conductivity_over_the_bulk's_if_all_states_had_one_lifetime": 0.48}}, "density_of_states_at_the_chemical_potential_per_eV_and_atom_of_the_conductor": 0.68, "the_bulk's_density_of_states": 0.584, "work_function_eV": 3.97, "excess_energy_eV_per_atom": 0.137, "excess_energy_per_nominal_surface_J_m2": 3.6}, "RPBE": {"lengths_scaled_by": 1.0062, "ballistic_conductance_along": {"[001]": {"in_quanta_of_2e2_over_h_per_nm_of_width": 55.3, "per_area_of_the_cross_section_per_fOhm_m2": 0.844, "the_bulk's_per_fOhm_m2": 1.25, "over_the_bulk's": 0.677, "quanta_with_the_chemical_potential_shifted_by_eV": {"-0.2": 52.5, "-0.1": 51.5, "+0.1": 53.9, "+0.2": 54.6}, "conductivity_over_the_bulk's_if_all_states_had_one_lifetime": 0.465}, "[011]": {"in_quanta_of_2e2_over_h_per_nm_of_width": 54.2, "per_area_of_the_cross_section_per_fOhm_m2": 0.828, "the_bulk's_per_fOhm_m2": 1.17, "over_the_bulk's": 0.709, "quanta_with_the_chemical_potential_shifted_by_eV": {"-0.2": 52.9, "-0.1": 51.6, "+0.1": 53.4, "+0.2": 54.1}, "conductivity_over_the_bulk's_if_all_states_had_one_lifetime": 0.465}}, "density_of_states_at_the_chemical_potential_per_eV_and_atom_of_the_conductor": 0.712, "the_bulk's_density_of_states": 0.602, "work_function_eV": 3.66, "excess_energy_eV_per_atom": 0.12, "excess_energy_per_nominal_surface_J_m2": 3.04}, "PBEsol+SOC": {"lengths_scaled_by": 0.992, "ballistic_conductance_along": {"[001]": {"in_quanta_of_2e2_over_h_per_nm_of_width": 56.4, "per_area_of_the_cross_section_per_fOhm_m2": 0.874, "the_bulk's_per_fOhm_m2": 1.3, "over_the_bulk's": 0.674, "quanta_with_the_chemical_potential_shifted_by_eV": {"-0.2": 53.2, "-0.1": 52.0, "+0.1": 55.0, "+0.2": 54.9}, "conductivity_over_the_bulk's_if_all_states_had_one_lifetime": 0.467}, "[011]": {"in_quanta_of_2e2_over_h_per_nm_of_width": 56.1, "per_area_of_the_cross_section_per_fOhm_m2": 0.868, "the_bulk's_per_fOhm_m2": 1.22, "over_the_bulk's": 0.71, "quanta_with_the_chemical_potential_shifted_by_eV": {"-0.2": 53.8, "-0.1": 51.8, "+0.1": 54.8, "+0.2": 55.0}, "conductivity_over_the_bulk's_if_all_states_had_one_lifetime": 0.467}}, "density_of_states_at_the_chemical_potential_per_eV_and_atom_of_the_conductor": 0.684, "the_bulk's_density_of_states": 0.583}}, "agreement_on_the_conductance_per_area": {"[001]": {"range_across_methods_as_percent_of_their_mean": 6, "it_is": "below the bulk's in every method"}, "[011]": {"range_across_methods_as_percent_of_their_mean": 7, "it_is": "below the bulk's in every method"}}, "inside_the_film": {"about": "In r²SCAN. The shares of the conductance along [001] weigh each state by its projections on the atoms' spheres, which favour d orbitals.", "layers": 32, "spacings_of_the_top_layers_in_the_bulk_and_here_A": [[1.577, 1.371], [1.577, 1.641], [1.577, 1.54]], "percent_of_the_conductance_by_layer_from_the_top": [["Mo", 7.7], ["Mo", 1.9], ["Mo", 3.6], ["Mo", 2.0], ["Mo", 3.1], ["Mo", 2.3], ["Mo", 3.2], ["Mo", 2.6], ["Mo", 3.1], ["Mo", 2.7], ["Mo", 3.1], ["Mo", 2.7], ["Mo", 3.0], ["Mo", 2.9], ["Mo", 3.0], ["Mo", 2.9], ["Mo", 2.9], ["Mo", 3.0], ["Mo", 2.9], ["Mo", 3.0], ["Mo", 2.7], ["Mo", 3.1], ["Mo", 2.7], ["Mo", 3.1], ["Mo", 2.6], ["Mo", 3.2], ["Mo", 2.4], ["Mo", 3.1], ["Mo", 2.0], ["Mo", 3.6], ["Mo", 1.9], ["Mo", 7.7]], "surface_states": {"about": "States with over three quarters of their weight within 5 Å of the outermost atoms. We haven't tested which of them are topological.", "percent_of_the_conductance": 12, "percent_of_the_atoms_that_lie_there": 25}}, "structure_in_r²SCAN": {"repeat_A": [[3.1541, 0.0, 0.0], [0.0, 3.1541, 0.0]], "currents'_directions": {"[001]": [1.0, 0.0, 0.0], "[011]": [0.707, -0.707, 0.0]}, "atoms_A": [["Mo", 1.577, 1.577, 7.684], ["Mo", 0.0, 0.0, 9.055], ["Mo", 1.577, 1.577, 10.696], ["Mo", 0.0, 0.0, 12.236], ["Mo", 1.577, 1.577, 13.838], ["Mo", 0.0, 0.0, 15.39], ["Mo", 1.577, 1.577, 16.985], ["Mo", 0.0, 0.0, 18.55], ["Mo", 1.577, 1.577, 20.136], ["Mo", 0.0, 0.0, 21.701], ["Mo", 1.577, 1.577, 23.281], ["Mo", 0.0, 0.0, 24.855], ["Mo", 1.577, 1.577, 26.432], ["Mo", 0.0, 0.0, 28.007], ["Mo", 1.577, 1.577, 29.584], ["Mo", 0.0, 0.0, 31.162], ["Mo", 1.577, 1.577, 32.738], ["Mo", 0.0, 0.0, 34.316], ["Mo", 1.577, 1.577, 35.893], ["Mo", 0.0, 0.0, 37.468], ["Mo", 1.577, 1.577, 39.045], ["Mo", 0.0, 0.0, 40.619], ["Mo", 1.577, 1.577, 42.199], ["Mo", 0.0, 0.0, 43.764], ["Mo", 1.577, 1.577, 45.35], ["Mo", 0.0, 0.0, 46.915], ["Mo", 1.577, 1.577, 48.51], ["Mo", 0.0, 0.0, 50.062], ["Mo", 1.577, 1.577, 51.664], ["Mo", 0.0, 0.0, 53.204], ["Mo", 1.577, 1.577, 54.845], ["Mo", 0.0, 0.0, 56.216]]}, "run_times": ["r²SCAN relaxation of a bulk crystal, in VASP, 2 runs (1 atoms): 13 to 24 s each on 16 vCPUs (AMD EPYC).", "r²SCAN bands of a bulk crystal, in VASP (1 atoms): 185 s on 16 vCPUs (AMD EPYC).", "PBEsol relaxation of a bulk crystal, in VASP, 2 runs (1 atoms): 6 to 12 s each on 16 vCPUs (AMD EPYC).", "PBEsol bands of a bulk crystal, in VASP (1 atoms): 104 s on 16 vCPUs (AMD EPYC).", "RPBE relaxation of a bulk crystal, in VASP, 2 runs (1 atoms): 9 to 10 s each on 16 vCPUs (AMD EPYC).", "RPBE bands of a bulk crystal, in VASP (1 atoms): 79 s on 16 vCPUs (AMD EPYC).", "PBEsol bands with spin–orbit coupling of a bulk crystal, in VASP (1 atoms): 336 s on 16 vCPUs (AMD EPYC).", "PBEsol relaxation of a film, in VASP, 2 runs (32 atoms): 4,692 to 13,385 s each on 32 vCPUs (Intel Xeon).", "r²SCAN relaxation of a film, in VASP (32 atoms): 31,524 s on 32 vCPUs (Intel Xeon).", "r²SCAN single point of a film, in VASP, 2 runs (32 atoms): 17,273 to 46,026 s each on 32 vCPUs (AMD EPYC).", "single point or bands in VASP, with no result as it stopped with an error: 15,256 s on 32 vCPUs (AMD EPYC).", "r²SCAN bands of a film, in VASP (32 atoms): 5,479 s on 32 vCPUs (Intel Xeon).", "r²SCAN single point of a bulk crystal, in VASP (1 atoms): 25 s on 16 vCPUs (Intel Xeon).", "PBEsol bands of a film, in VASP (32 atoms): 3,075 s on 32 vCPUs (Intel Xeon).", "PBEsol single point of a bulk crystal, in VASP (1 atoms): 27 s on 16 vCPUs (Intel Xeon).", "RPBE bands of a film, in VASP (32 atoms): 3,501 s on 32 vCPUs (Intel Xeon).", "RPBE single point of a bulk crystal, in VASP (1 atoms): 15 s on 16 vCPUs (AMD EPYC).", "PBEsol bands with spin–orbit coupling of a film, in VASP (32 atoms): 13,336 s on 32 vCPUs (AMD EPYC)."]}